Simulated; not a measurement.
{"formula": "V6IrSn", "space_group": "Pm-3", "property": "magnetic ground state among collinear orders", "method": {"name": "r²SCAN", "program": "dft", "known_error": "On metals of V to Ni other than oxides and halides in our tests, it told rightly whether a magnet has a net moment or is an antiferromagnet in 82 of 96, made strong magnets' net moments 14% too large on average, and gave moments to 13 of 22 that have no magnetic order. Its competing phases and elements may have used any of our builds. Put on one zero, their energies agreed within 0.13 meV per atom in nine of ten, but about one magnetic run in fifty ended in another state."}, "notes": ["The values leave out spin–orbit coupling."], "structure": {"cell": {"a": 4.842}, "sites": [["V", "6f", 0.2383, 0, 0.5], ["Ir", "1a", 0, 0, 0], ["Sn", "1b", 0.5, 0.5, 0.5]], "relaxed_in": "r²SCAN", "starting_structure": "a calculated one, made by putting other elements into a structure from the Materials Project or the Crystallography Open Database and relaxing it with the learned potential PET-OMat"}, "values": {"magnetic_order": "none", "kind_of_order_is_decided_in_this_method": true, "net_moment_μB_per_formula_unit": 0.0}, "ground_state": {"method": "r²SCAN", "program": "dft", "energy_above_hull_meV_per_atom": 68}, "notes_on_the_results": {"notes": ["No lower state came from starting with parallel or opposed spins."]}}